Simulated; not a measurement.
{"formula": "Mo2NCl8", "space_group": "P2/c", "property": "band gap and magnetic moments under pressure", "method": {"name": "r²SCAN+U+rVV10 (U = 2.7 eV on Mo), from cells of slightly less and more volume with the shape and atoms relaxed, at 0 K", "program": "dft", "known_error": "In our tests of r²SCAN on nine mostly stiff crystals without moments, the gap's dE/d ln V was on average 1.0 eV from the measured one and its dE/dP 7 meV per GPa, though a soft crystal's error per GPa can be many times that, and those tests say nothing of a magnet's slopes."}, "notes": ["Its molecules, chains or layers are only weakly bound to one another, so the modulus, and any slope per GPa, is rough.", "The remaining notes are on the crystal's structure and ground state.", "A real form can lie above another if it is made at high pressure or temperature. DFT can also misrank two forms, as r²SCAN puts rutile above anatase, and hcp Co above bcc.", "r²SCAN+U+rVV10 can choose the wrong magnetic order, or give one to a crystal that really has none.", "A U can give moments to a compound with one d electron that really has none, as it does the metal SrVO₃, and VO₂, whose ions really pair."], "caution": "Some of these results are doubtful; see the notes after them.", "values": {"gap_slope_with_pressure_meV_per_GPa": -75.4, "gap_slope_with_log_volume_eV": 0.86, "least_direct_gap_slope_with_log_volume_eV": 0.86, "log_moment_slope_with_log_volume": -0.1, "hydrostatic_bulk_modulus_GPa": 11.4}, "structure": {"cell": {"a": 10.021, "b": 6.267, "c": 17.819, "beta": 101.96}, "sites": [["Mo", "4g", 0.0598, 0.0486, 0.161], ["Mo", "4g", 0.3916, 0.176, 0.6245], ["N", "4g", 0.2018, 0.0567, 0.6416], ["Cl", "2e", 0, 0.7651, 0.25], ["Cl", "2f", 0.5, 0.0128, 0.25], ["Cl", "4g", 0.053, 0.3657, 0.1002], ["Cl", "4g", 0.1001, 0.1183, 0.9293], ["Cl", "4g", 0.1663, 0.1974, 0.2826], ["Cl", "4g", 0.2841, 0.3232, 0.5118], ["Cl", "4g", 0.3431, 0.4388, 0.7009], ["Cl", "4g", 0.4008, 0.3047, 0.8869], ["Cl", "4g", 0.4112, 0.1555, 0.0771]], "relaxed_in": "r²SCAN+U+rVV10 (U = 2.7 eV on Mo)", "starting_structure": "a measured one from the Crystallography Open Database"}, "ground_state": {"method": "r²SCAN+U+rVV10", "program": "dft", "energy_above_hull_meV_per_atom": 199, "band_gap_eV": 1.0, "magnetic_order": "antiferromagnetic"}, "notes_on_the_results": {"notes": ["With 2% less and more volume (steps of 0.02 in ln V), and the shape and atoms relaxed, in the same magnetic order, the pressure changes by +0.25 and −0.21 GPa, which is a bulk modulus of 11.4 GPa. Each 1% of volume changes a by 0.31%, b by 0.42% and c by 0.26%, and the angles too.", "The r²SCAN+U+rVV10 gap changes by −18 meV when squeezed and by +17 meV when stretched, so dE/d ln V is 0.86 eV and dE/dP is −75.4 meV per GPa.", "The gap stays direct, so the least direct gap has nearly the same slope.", "The integral of the spin density's size, which is 0.15 μB per atom, changes by +0.21% when squeezed and by −0.19% when stretched, so d ln m/d ln V is −0.10.", "A slope of under 1 eV in the volume is within the method's error, so even its sign is unsure.", "The remaining notes are on the crystal's structure and ground state.", "The crystal's relaxation began in space group Pc with 44 atoms in the primitive cell, and ended within 0.03 Å of the higher symmetry of space group P2/c.", "Another structure of this formula, one built by analogy with a form of W₂NCl₈, in space group P-1, lies 11 meV per atom below the crystal.", "The gap in r²SCAN+U+rVV10 may be too narrow, but a U on Mo or W can also open a gap in a crystal that is really a metal."]}, "run_times": {"this_property": ["r²SCAN+U+rVV10 relaxation in a fixed cell, 2 runs (88 atoms, 24 k-points, spin-polarised): 5.8 min (1 step) and 5.9 min (5 steps) on 16 vCPUs.", "r²SCAN+U+rVV10 relaxation in a fixed cell, 7 runs (88 atoms, 24 k-points, spin-polarised): from 5.4 min (5 steps) to 15 min (8 steps) on 32 vCPUs (Intel Xeon), summing to 65 min.", "r²SCAN+U+rVV10 single point with band energies, 3 runs (88 atoms, 24 k-points, bands at 25 k-points, spin-polarised): 2.5 to 3.1 min each on 16 vCPUs (AMD EPYC), summing to 8.4 min.", "Together these used 40 vCPU-hours."]}}